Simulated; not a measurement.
{"formula": "NiPt5", "space_group": "P4/mmm", "property": "plasma frequency and Fermi velocity", "method": {"name": "r²SCAN", "program": "The DFT code and BoltzTraP2 26.3.1", "known_error": "In our tests on 28 metals, its plasma frequencies missed the measured ones by 13% in the median and were mostly too high, most of all in the magnets Fe and FeSn, at 1.7 and 2.6 times the measured."}, "notes": ["BoltzTraP2 interpolated the bands from 3750 irreducible k-points. The sums over the Fermi surface are at 300 K, without spin–orbit coupling. The plasma frequency is Drude's, unscreened. All electrons are taken to have one mean free path λ, which isn't calculated. Correlations that make electrons heavier are left out.", "These are the figures of the magnetic order that is given, and can change much with that order.", "The remaining notes are on the crystal's structure and ground state.", "r²SCAN can give a metal moments that are too large, or that the real one lacks, and can choose the wrong order."], "caution": "The crystal's structure or ground state is in some doubt; see the notes after the results.", "structure": {"cell": {"a": 2.756, "c": 11.534}, "sites": [["Ni", "1a", 0, 0, 0], ["Pt", "1d", 0.5, 0.5, 0.5], ["Pt", "2g", 0, 0, 0.326], ["Pt", "2h", 0.5, 0.5, 0.149]], "relaxed_in": "r²SCAN", "starting_structure": "a calculated one from the Alexandria database"}, "values": {"plasma_frequency_eV": 7.1, "rms_fermi_velocity_1e5_m_per_s": 5.22, "resistivity_times_mean_free_path_1e-16_ohm_m2": 5.97, "lowest_plasma_frequency_eV": 6.31, "highest_plasma_frequency_eV": 7.46, "resistivity_times_mean_free_path_along_best_axis_1e-16_ohm_m2": 5.5, "resistivity_times_mean_free_path_along_worst_axis_1e-16_ohm_m2": 7.2, "spin_polarisation_of_current_percent": 3}, "ground_state": {"method": "r²SCAN", "program": "dft", "energy_above_hull_meV_per_atom": 11, "magnetic_order": "ferromagnetic"}, "notes_on_the_results": {"notes": ["The plasma frequency is 7.46 eV in the ab plane and 6.31 along c, with a root mean square of 7.10.", "The resistivity times λ is 5.50 × 10⁻¹⁶ Ω m² in the ab plane and 7.20 along c, with a harmonic mean of 5.97.", "The mean plasma frequency is 5.09 eV for the majority spin and 4.94 eV for the minority spin, which add in squares. In these sums the two spins have 0.38 and 0.66 states per eV and atom, with root-mean-square velocities of 6.19 and 4.56 × 10⁵ m/s. With one relaxation time, the current's spin polarisation is 3%, in favour of the majority spin.", "The remaining notes are on the crystal's structure and ground state.", "Another structure of this formula, one from Alexandria in space group Cmmm, lies 11 meV per atom below the crystal."]}, "run_times": {"this_property": ["r²SCAN single point with band energies, 17 runs (6 atoms, 1,296 k-points, spin-polarised): from 12 s (bands at 320 k-points) to 28 s (bands at 459 k-points) on 16 vCPUs (AMD EPYC), summing to 5.9 min.", "BoltzTraP2, band interpolation and Boltzmann transport, 4 runs (6 atoms): from 30 s (28 bands, 98 irreducible k-points) to 52 s (28 bands, 570 irreducible k-points) on 4 vCPUs (AMD EPYC), summing to 2.9 min.", "BoltzTraP2, band interpolation and Boltzmann transport (6 atoms, 28 bands, 3,750 irreducible k-points): 1.9 min on 32 vCPUs (AMD EPYC).", "Together these used 2.8 vCPU-hours."]}}